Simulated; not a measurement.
{"formula": "K2Pt(NO2)3Cl3", "space_group": "P2_1/m", "property": "phonon spectrum", "method": {"name": "harmonic phonons by finite displacements in r²SCAN", "program": "Our DFT code for the forces and phonopy 4.13 for the interpolation, with our own scripts for the force constants and sums", "known_error": "In our tests of r²SCAN, 11 of 136 crystals with a measured structure had an imaginary mode, and in 7 crystals whose lowest mode was at 20i to 73i cm⁻¹, VASP's lay within 9 cm⁻¹ of it."}, "notes": ["The LO–TO splitting is from Born charges and ε∞ found by perturbation theory in our DFT code with r²SCAN.", "The optical frequencies at Γ are without the shift of the longitudinal modes.", "The zone's boundary is listed only where a wave doubles the cell.", "A negative frequency is an imaginary one.", "Wavevectors q are in the reciprocal axes of the conventional cell.", "The values leave out spin–orbit coupling.", "The remaining notes are on the crystal's structure and ground state.", "In our tests on compounds of Rh, Ir, Pd, Pt or Au with oxygen or a halogen, the gap in r²SCAN was typically 30 to 50% narrower than HSE06's, which may itself be too wide."], "caution": "Some of these results are doubtful; see the notes after them.", "structure": {"cell": {"a": 6.545, "b": 7.608, "c": 10.96, "beta": 100.12}, "sites": [["K", "2e", 0.1193, 0.25, 0.1151], ["K", "2e", 0.7048, 0.25, 0.463], ["Pt", "2e", 0.393, 0.25, 0.755], ["N", "2e", 0.5726, 0.25, 0.9316], ["N", "4f", 0.1995, 0.0559, 0.8005], ["Cl", "2e", 0.2058, 0.25, 0.5477], ["Cl", "4f", 0.3867, 0.5273, 0.3027], ["O", "2e", 0.4917, 0.25, 0.0237], ["O", "2e", 0.7589, 0.25, 0.9348], ["O", "4f", 0.1411, 0.0628, 0.9], ["O", "4f", 0.1477, 0.5611, 0.7255]], "relaxed_in": "r²SCAN", "starting_structure": "a calculated one from the Materials Project"}, "values": {"has_imaginary_modes": null, "highest_frequency_cm-1": 1597, "optical_frequencies_at_gamma_cm-1": [11, 17, 33, 34, 45, 60, 61, 65, 65, 73, 74, 84, 87, 98, 100, 101, 102, 104, 106, 111, 116, 121, 121, 123, 124, 130, 135, 147, 151, 154, 154, 155, 158, 166, 167, 167, 168, 169, 175, 176, 176, 179, 180, 193, 197, 268, 270, 279, 280, 283, 285, 290, 290, 292, 295, 315, 317, 336, 336, 344, 345, 383, 383, 589, 591, 619, 623, 626, 626, 828, 836, 841, 842, 863, 866, 1330, 1339, 1341, 1342, 1389, 1398, 1514, 1520, 1529, 1545, 1569, 1571], "highest_longitudinal_frequency_at_gamma_cm-1": 1595, "frequencies_at_zone_boundary_cm-1": {"q = (1/2, 0, 0)": [-15, 30, 34, 35, 36, 43, 53, 54, 58, 60, 64, 72, 79, 81, 87, 89, 93, 96, 100, 101, 104, 111, 114, 114, 121, 124, 126, 128, 130, 136, 148, 148, 152, 153, 154, 154, 160, 165, 165, 167, 173, 173, 175, 175, 178, 181, 194, 198, 268, 270, 280, 280, 285, 285, 288, 288, 299, 300, 314, 317, 336, 336, 344, 344, 383, 386, 588, 591, 619, 623, 626, 628, 831, 839, 841, 842, 865, 867, 1336, 1337, 1338, 1349, 1394, 1402, 1514, 1519, 1522, 1533, 1570, 1596], "q = (1/2, 0, 1/2)": [10, 33, 33, 35, 39, 44, 51, 54, 59, 62, 67, 70, 70, 75, 85, 85, 96, 98, 100, 106, 109, 113, 114, 117, 117, 121, 124, 126, 127, 139, 148, 149, 150, 152, 154, 156, 161, 162, 166, 171, 171, 172, 174, 176, 180, 180, 194, 198, 268, 270, 280, 280, 284, 288, 288, 288, 298, 298, 315, 317, 336, 336, 342, 345, 383, 386, 588, 591, 619, 623, 626, 628, 831, 839, 841, 842, 865, 867, 1337, 1337, 1337, 1347, 1397, 1400, 1515, 1519, 1519, 1536, 1570, 1597], "q = (0, 0, 1/2)": [14, 15, 24, 28, 30, 32, 37, 42, 42, 56, 59, 70, 74, 83, 84, 90, 90, 98, 98, 103, 106, 110, 112, 115, 119, 121, 127, 131, 138, 138, 148, 152, 154, 155, 155, 157, 166, 166, 166, 169, 172, 172, 176, 176, 179, 181, 195, 198, 268, 270, 279, 280, 284, 289, 290, 292, 296, 296, 315, 316, 336, 336, 344, 346, 382, 384, 589, 591, 619, 623, 626, 626, 828, 838, 841, 842, 864, 866, 1331, 1339, 1340, 1347, 1397, 1399, 1515, 1520, 1532, 1545, 1572, 1588], "q = (0, 1/2, 1/2)": [21, 21, 33, 33, 43, 43, 53, 53, 57, 57, 65, 65, 71, 71, 88, 88, 90, 90, 105, 105, 111, 111, 113, 113, 119, 119, 125, 125, 132, 132, 152, 152, 154, 154, 159, 159, 161, 161, 168, 168, 172, 172, 178, 178, 180, 180, 193, 193, 269, 269, 281, 281, 283, 283, 285, 285, 301, 301, 313, 313, 342, 342, 344, 344, 382, 382, 591, 591, 622, 622, 625, 625, 830, 830, 848, 848, 863, 863, 1330, 1330, 1355, 1355, 1393, 1393, 1527, 1527, 1544, 1544, 1558, 1558], "q = (0, 1/2, 0)": [31, 31, 38, 38, 45, 45, 48, 48, 53, 53, 64, 64, 75, 75, 87, 87, 91, 91, 103, 103, 111, 111, 112, 112, 117, 117, 126, 126, 132, 132, 149, 149, 154, 154, 159, 159, 163, 163, 168, 168, 174, 174, 178, 178, 180, 180, 193, 193, 269, 269, 282, 282, 284, 284, 286, 286, 300, 300, 313, 313, 341, 341, 344, 344, 381, 381, 591, 591, 622, 622, 625, 625, 830, 830, 849, 849, 863, 863, 1331, 1331, 1357, 1357, 1392, 1392, 1526, 1526, 1544, 1544, 1557, 1557], "q = (1/2, 1/2, 1/2)": [35, 35, 40, 40, 48, 48, 55, 55, 61, 61, 72, 72, 77, 77, 87, 87, 91, 91, 102, 102, 110, 110, 115, 115, 120, 120, 121, 121, 128, 128, 150, 150, 151, 151, 157, 157, 160, 160, 168, 168, 172, 172, 177, 177, 179, 179, 194, 194, 268, 268, 282, 282, 283, 283, 290, 290, 294, 294, 312, 312, 341, 341, 343, 343, 383, 383, 591, 591, 622, 622, 626, 626, 832, 832, 848, 848, 863, 863, 1333, 1333, 1352, 1352, 1394, 1394, 1517, 1517, 1533, 1533, 1578, 1578], "q = (1/2, 1/2, 0)": [35, 35, 42, 42, 51, 51, 52, 52, 61, 61, 70, 70, 78, 78, 89, 89, 96, 96, 100, 100, 106, 106, 114, 114, 117, 117, 124, 124, 127, 127, 148, 148, 154, 154, 157, 157, 160, 160, 168, 168, 173, 173, 178, 178, 178, 178, 194, 194, 269, 269, 282, 282, 285, 285, 290, 290, 292, 292, 312, 312, 341, 341, 343, 343, 383, 383, 591, 591, 622, 622, 626, 626, 832, 832, 848, 848, 863, 863, 1333, 1333, 1353, 1353, 1394, 1394, 1518, 1518, 1532, 1532, 1578, 1578]}, "dispersion_cm-1": {"(ζ, 0, 0)": {"ζ = 0": [0, 0, 0, 11, 17, 33, 34, 45, 61, 62, 65, 65, 73, 74, 84, 87, 98, 101, 101, 104, 106, 106, 111, 116, 121, 123, 123, 130, 133, 139, 147, 151, 154, 155, 155, 158, 166, 167, 167, 169, 169, 175, 176, 176, 180, 180, 193, 197, 268, 270, 279, 280, 283, 286, 290, 292, 295, 300, 315, 317, 336, 336, 345, 345, 383, 384, 589, 591, 619, 623, 626, 627, 828, 840, 841, 842, 865, 866, 1330, 1339, 1341, 1354, 1394, 1398, 1514, 1520, 1534, 1545, 1571, 1574], "ζ = 1/4*": [-11, 21, 21, 27, 36, 37, 44, 45, 58, 59, 65, 72, 76, 80, 84, 86, 94, 100, 102, 102, 104, 108, 113, 117, 121, 122, 127, 129, 131, 136, 147, 150, 154, 154, 154, 157, 162, 166, 166, 168, 171, 173, 175, 176, 178, 181, 194, 198, 267, 270, 280, 280, 284, 285, 289, 290, 297, 300, 314, 317, 336, 336, 343, 346, 383, 385, 589, 591, 619, 623, 626, 627, 830, 840, 841, 842, 865, 867, 1333, 1338, 1339, 1352, 1394, 1400, 1514, 1520, 1526, 1540, 1566, 1590], "ζ = 1/2": [-15, 30, 34, 35, 36, 43, 53, 54, 58, 60, 64, 72, 79, 81, 87, 89, 93, 96, 100, 101, 104, 111, 114, 114, 121, 124, 126, 128, 130, 136, 148, 148, 152, 153, 154, 154, 160, 165, 165, 167, 173, 173, 175, 175, 178, 181, 194, 198, 268, 270, 280, 280, 285, 285, 288, 288, 299, 300, 314, 317, 336, 336, 344, 344, 383, 386, 588, 591, 619, 623, 626, 628, 831, 839, 841, 842, 865, 867, 1336, 1337, 1338, 1349, 1394, 1402, 1514, 1519, 1522, 1533, 1570, 1596]}, "(0, ζ, 0)": {"ζ = 0": [0, 0, 0, 11, 18, 33, 41, 45, 61, 61, 65, 65, 73, 75, 84, 92, 98, 100, 102, 104, 106, 110, 111, 116, 121, 121, 123, 124, 132, 135, 147, 151, 154, 155, 157, 158, 166, 167, 167, 168, 170, 175, 176, 179, 179, 180, 193, 197, 268, 270, 279, 280, 283, 285, 290, 292, 295, 303, 315, 317, 336, 337, 344, 345, 383, 383, 589, 591, 621, 623, 626, 626, 828, 836, 842, 848, 863, 866, 1330, 1341, 1342, 1358, 1389, 1398, 1519, 1520, 1529, 1545, 1569, 1571], "ζ = 1/4*": [18, 20, 29, 31, 32, 41, 42, 47, 54, 56, 65, 68, 73, 75, 83, 93, 95, 98, 103, 103, 106, 109, 112, 116, 118, 120, 122, 127, 133, 133, 149, 151, 153, 154, 157, 158, 164, 164, 167, 170, 171, 174, 177, 178, 179, 180, 192, 196, 268, 269, 280, 281, 283, 284, 287, 291, 296, 303, 314, 315, 339, 339, 343, 346, 382, 382, 590, 591, 621, 623, 625, 626, 829, 833, 846, 849, 862, 865, 1331, 1334, 1351, 1358, 1389, 1396, 1521, 1526, 1531, 1546, 1565, 1565], "ζ = 1/2": [31, 31, 38, 38, 45, 45, 48, 48, 53, 53, 64, 64, 75, 75, 87, 87, 91, 91, 103, 103, 111, 111, 112, 112, 117, 117, 126, 126, 132, 132, 149, 149, 154, 154, 159, 159, 163, 163, 168, 168, 174, 174, 178, 178, 180, 180, 193, 193, 269, 269, 282, 282, 284, 284, 286, 286, 300, 300, 313, 313, 341, 341, 344, 344, 381, 381, 591, 591, 622, 622, 625, 625, 830, 830, 849, 849, 863, 863, 1331, 1331, 1357, 1357, 1392, 1392, 1526, 1526, 1544, 1544, 1557, 1557]}, "(0, 0, ζ)": {"ζ = 0": [0, 0, 0, 11, 17, 33, 34, 45, 61, 61, 65, 65, 73, 74, 84, 87, 98, 100, 101, 104, 106, 106, 111, 116, 121, 123, 123, 130, 135, 139, 147, 151, 154, 155, 155, 158, 166, 167, 167, 168, 169, 175, 176, 176, 180, 180, 193, 200, 268, 270, 279, 280, 283, 290, 290, 292, 295, 298, 315, 317, 336, 336, 344, 345, 383, 384, 589, 591, 619, 623, 626, 626, 828, 838, 841, 842, 865, 866, 1330, 1339, 1341, 1347, 1398, 1398, 1514, 1520, 1532, 1545, 1571, 1589], "ζ = 1/4*": [10, 13, 14, 20, 21, 33, 35, 41, 56, 60, 61, 69, 70, 81, 83, 87, 96, 98, 99, 103, 106, 108, 111, 116, 120, 121, 126, 130, 136, 139, 147, 152, 154, 155, 155, 157, 166, 166, 167, 169, 169, 174, 176, 176, 179, 180, 194, 199, 268, 270, 279, 280, 284, 289, 290, 292, 295, 297, 315, 317, 336, 336, 344, 346, 382, 384, 589, 591, 619, 623, 626, 626, 828, 838, 841, 842, 864, 866, 1331, 1339, 1341, 1347, 1397, 1399, 1514, 1520, 1532, 1545, 1572, 1588], "ζ = 1/2": [14, 15, 24, 28, 30, 32, 37, 42, 42, 56, 59, 70, 74, 83, 84, 90, 90, 98, 98, 103, 106, 110, 112, 115, 119, 121, 127, 131, 138, 138, 148, 152, 154, 155, 155, 157, 166, 166, 166, 169, 172, 172, 176, 176, 179, 181, 195, 198, 268, 270, 279, 280, 284, 289, 290, 292, 296, 296, 315, 316, 336, 336, 344, 346, 382, 384, 589, 591, 619, 623, 626, 626, 828, 838, 841, 842, 864, 866, 1331, 1339, 1340, 1347, 1397, 1399, 1515, 1520, 1532, 1545, 1572, 1588]}}, "density_of_states": {"bin_width_cm-1": 100, "percent_of_modes": [20, 33, 11, 9, 0, 2, 4, 0, 7, 0, 0, 0, 0, 6, 0, 7], "percent_imaginary": 0.1}, "mean_frequency_cm-1": null, "zero_point_energy_meV_per_atom": null, "vibrational_entropy_J_per_K_mol_atoms": null, "isochoric_heat_capacity_J_per_K_mol_atoms": null}, "ground_state": {"method": "r²SCAN", "program": "our DFT code", "energy_above_hull_meV_per_atom": 5, "magnetic_order": "none"}, "notes_on_the_results": {"notes": ["The force constants are from frozen waves at 8 distinct wavevectors, on a superlattice that is at least 13 Å across. One more wave was calculated, where the interpolation was imaginary. One further wave was calculated apart, and the interpolation doesn't use it.", "It isn't settled whether any mode is imaginary. The lowest calculated mode is 15i cm⁻¹ at q = (1/2, 0, 0). That mode's stiffness is within the calculation's noise of zero. It has 49% of its kinetic energy on O, 23% on Cl, 14% on K and 12% on N. O moves furthest.", "The sums over the modes don't count as values, since they need every mode to be real, which is in doubt. With every imaginary mode taken as a real one of the same size, the sums over the zone give a mean frequency of 414 cm⁻¹, a zero-point energy of 77.0 meV per atom, and at 298 K an entropy of 27.3 and a heat capacity of 18.5 J/(K·mol of atoms). The lowest gap in the spectrum runs from 182 to 192 cm⁻¹.", "The dispersion's lines are in the reciprocal axes of the conventional cell, and run from Γ up to the wave that doubles the primitive cell. A point with * is interpolated, which is least sure for the lowest branches, and can make a real mode imaginary. At ζ = 0 the longitudinal modes have their shift for that direction. Here the interpolation may well make the lowest modes too soft."]}, "run_times": {"this_property": ["Our DFT code, r²SCAN single point, 303 runs: from 11 s (30 atoms, 32 k-points) to 3.2 min (150 atoms, 8 k-points) on 16 vCPUs, summing to 3.7 h.", "Our DFT code, r²SCAN DFPT permittivity and Born charges with their ground state (30 atoms, 24 k-points, further k-points of its own for the field's response): 31 s on 16 vCPUs (Intel Xeon).", "phonopy, phonon spectrum and thermal properties from given force constants (30 atoms): 8 s on 4 vCPUs (AMD EPYC).", "phonopy, phonon density of states from given force constants (30 atoms): 2 s on 4 vCPUs (AMD EPYC).", "phonopy, phonon dispersion from given force constants (30 atoms): 2 s on 4 vCPUs (AMD EPYC).", "Together these used 59 vCPU-hours."]}}